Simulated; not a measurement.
{"formula": "MnTiO3", "space_group": "R-3", "property": "relaxed structure and ground state", "method": {"name": "r²SCAN", "program": "ABINIT 10.8.3", "in_general": "The crystal is relaxed with density functional theory in ABINIT, a plane-wave PAW code, using r²SCAN, a meta-GGA functional, with spin. DFT starts from a learned potential's guess (PET-MAD or PET-OMat) where that lies near the starting structure, and from the starting structure too where the guess goes far. A few collinear magnetic orders are tried wherever a moment survives, and the relaxation keeps the starting symmetry unless such an order lowers it. All this is at 0 K, for perfectly ordered crystals, without zero-point energy, spin–orbit coupling, a Hubbard U or long-range dispersion forces. ABINIT's PAW files are the JTH set, which was made with PBE.", "caveats": ["With this program's PAW files, the formation energies of some oxides, nitrides and fluorides lay 0.04 to 0.07 eV per atom from another program's in tests."]}, "values": {"volume_Å3_per_atom": 10.78, "density_g_per_cm3": 4.64, "formation_energy_eV_per_atom": -2.817, "band_gap_eV": 1.9, "least_direct_gap_eV": 1.98, "magnetic_order": "antiferromagnetic", "net_spin_moment_μB_per_formula_unit": 0.0, "largest_atomic_spin_moment_μB": 4.05}, "structure": {"cell": {"a": 5.123, "c": 14.231}, "sites": [["Mn", "6c", 0, 0, 0.1421], ["Ti", "6c", 0, 0, 0.3534], ["O", "18f", 0.0151, 0.3746, 0.922]], "relaxed_in": "r²SCAN", "starting_structure": "a measured one from the Crystallography Open Database", "before_relaxation": {"space_group": "R-3", "cell": {"a": 5.139, "c": 14.286}, "sites": [["Mn", "6c", 0, 0, 0.1398], ["Ti", "6c", 0, 0, 0.3522], ["O", "18f", 0.0133, 0.3759, 0.9241]]}}, "measured": ["Measured at an unlisted temperature: a = 5.139 Å and c = 14.286 Å (Liferovich and Mitchell, Physics and Chemistry of Minerals, 2005; COD 9007384). The relaxed volume is 1.0% smaller. In the measured cell, the relaxed fractional coordinates put every atom within 0.04 Å of its measured place."], "notes_on_the_results": {"notes": ["Relaxed MnTiO₃: space group R-3, 10 atoms in the primitive cell, 10.78 Å³ per atom, 4.64 g/cm³", "Neighbours: Mn has 6 O (3 at 2.09 and 3 at 2.25 Å) [MnO₆ octahedron, angles 74 to 102°]. Ti has 6 O (3 at 1.88 and 3 at 2.10 Å) [TiO₆ octahedron, uneven bonds, angles 81 to 102°]. O has 2 Ti at 1.88 and 2.10 Å and 2 Mn at 2.09 and 2.25 Å. The shortest Mn–Ti distance is 3.01 Å, Ti–Ti 3.01 Å and Mn–Mn 3.04 Å.", "Formation energy: −2.817 eV per atom, from antiferromagnetic δ-Mn (space group Im-3m, lower in r²SCAN than its usual form), ω-Ti (space group P6/mmm, lower in r²SCAN than its usual form) and O₂ molecules.", "Magnetism: antiferromagnetic, with no net moment. Spins are opposed in all of the Mn–Mn pairs at 3.04 Å and in all at 4.04 Å. The spins form alternating (012) layers, 1.6 to 2.1 Å apart. The moments within atomic spheres, whose radii are about 0.4 of each atom's shortest bond and so grow with it, are Mn ±4.05 μB.", "This is the lowest state found from eight collinear starts. On the structure relaxed from parallel spins, rougher runs with fewer k-points give the states these energies in meV per Mn, by the share of Mn–Mn pairs that are opposed: this order (all at 3.06 Å and all at 3.98 Å), −44; 2/3 at 3.06 Å and none at 3.98 Å, −18.3; all at 3.06 Å and none at 3.98 Å, −4.1; 1/3 at 3.06 Å and all at 3.98 Å, −2.6; parallel, 0. With each relaxed and with the full k-points, this state lies 47 meV per Mn below parallel spins. The list leaves out further states, from +5.8 up.", "Band gap (r²SCAN): 1.90 eV, indirect, from a point near k = (0.42, −0.04, 0.78) to a point near k = (0.09, 0.4, 0.7). The least direct gap is 1.98 eV, at a point near k = (0.11, 0.39, 0.22). Here k is in the reciprocal axes of the conventional cell."]}, "run_times": {"this_calculation": ["ABINIT, r²SCAN single point, 12 runs (spin-polarised): from 2.6 min (10 atoms, 50 k-points, light settings) to 99 min (10 atoms, 6×6×6 k-mesh) on 16 vCPUs (AMD EPYC), summing to 4.6 h.", "The learned potential PET-OMat, finite-difference Hessian to precondition DFT's relaxation, 2 runs (10 atoms): 9 to 10 s each on 4 vCPUs (Intel Xeon).", "ABINIT, r²SCAN relaxation, 2 runs (10 atoms, spin-polarised, 3 steps): 10 min (4×4×4 k-mesh) and 73 min (50 k-points) on 16 vCPUs (AMD EPYC).", "ABINIT, r²SCAN single point with band energies (10 atoms, 6×6×6 k-mesh, bands at 181 k-points, spin-polarised): 10 min on 16 vCPUs (AMD EPYC).", "Together these used 98 vCPU-hours."]}}